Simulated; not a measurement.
{"formula": "LaY2Ag", "space_group": "P4/mmm", "property": "plasma frequency and Fermi velocity", "method": {"name": "r²SCAN", "program": "The DFT code and BoltzTraP2 26.3.1", "known_error": "In our tests on 28 metals, its plasma frequencies missed the measured ones by 13% in the median and were mostly too high, most of all in the magnets Fe and FeSn, at 1.7 and 2.6 times the measured."}, "notes": ["BoltzTraP2 interpolated the bands from 168 irreducible k-points. The sums over the Fermi surface are at 300 K, without spin–orbit coupling. The plasma frequency is Drude's, unscreened. All electrons are taken to have one mean free path λ, which isn't calculated. Correlations that make electrons heavier are left out.", "These are the figures of the magnetic order that is given, and can change much with that order."], "caution": "The crystal's structure or ground state is in some doubt; see the notes after the results.", "structure": {"cell": {"a": 3.695, "c": 8.669}, "sites": [["La", "1a", 0, 0, 0], ["Y", "2h", 0.5, 0.5, 0.2979], ["Ag", "1b", 0, 0, 0.5]], "relaxed_in": "r²SCAN", "starting_structure": "a calculated one from the Alexandria database"}, "values": {"plasma_frequency_eV": 3.3, "rms_fermi_velocity_1e5_m_per_s": 3.09, "resistivity_times_mean_free_path_1e-16_ohm_m2": 15.5, "lowest_plasma_frequency_eV": 2.53, "highest_plasma_frequency_eV": 3.62, "resistivity_times_mean_free_path_along_best_axis_1e-16_ohm_m2": 13.5, "resistivity_times_mean_free_path_along_worst_axis_1e-16_ohm_m2": 21.8}, "ground_state": {"method": "r²SCAN", "program": "dft", "energy_above_hull_meV_per_atom": 34, "magnetic_order": "antiferromagnetic"}, "notes_on_the_results": {"notes": ["The plasma frequency is 3.62 eV in the ab plane and 2.53 along c, with a root mean square of 3.30. On their own k-mesh, these sums have 1.28 states per eV and atom at the Fermi level.", "The resistivity times λ is 13.5 × 10⁻¹⁶ Ω m² in the ab plane and 21.8 along c, with a harmonic mean of 15.5.", "The remaining notes are on the crystal's structure and ground state.", "DFT often gives a metal weak moments that the real one lacks, so this one's may not be real."]}, "run_times": {"this_property": ["r²SCAN single point with band energies, 3 runs (4 atoms, 2,048 k-points, spin-polarised): from 19 s (bands at 168 k-points) to 26 s (bands at 320 k-points) on 16 vCPUs (AMD EPYC), summing to 70 s.", "BoltzTraP2, band interpolation and Boltzmann transport, 2 runs (4 atoms, 8 bands): 5 s (72 irreducible k-points) and 5 s (168 irreducible k-points) on 4 vCPUs (Intel Xeon).", "Together these used 19 vCPU-minutes."]}}